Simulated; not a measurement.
{"film": "Ru", "face": "Ru(0001)", "precursor": "[RuCl2(CO)3]2", "co_reactants": ["O2", "CH3OH"], "about": "A calculated cycle of thermal atomic layer deposition (ALD), in growth on one face of the film itself, so it says nothing of nucleation on another material. Its values are calculated, and use a measurement only where they say so. The precursor and the process may never have been tried, and volatility wasn't calculated. * marks an adsorbed species, (g) a gas and (s) a solid. Formulas show which atoms are joined, and no multiple bonds.", "caveat": "In rev-vdW-DF2's tests of this slab with Cl, CO and an adatom, a finer k-mesh than the energies' moved an energy of adsorption by up to 0.01 eV (0.5%), a wider cell (where the site was the same) by 0.01 eV (0.6%), and more held layers by 0.07 eV (3.3%), where the percentages are of those energies' mean size.", "series": ["Thermal ALD on Ru(0001) with O2 and then CH3OH, in which the metal's precursor changes", "Thermal ALD on Ru(0001) from [RuCl2(CO)3]2, in which the co-reactant changes", "Thermal ALD from [RuCl2(CO)3]2 and O2 and then CH3OH, in which the film or its face changes"], "conditions": "[RuCl2(CO)3]2 at 10 Pa for 2 s, then O2 at 100 Pa for 10 s, then CH3OH at 100 Pa for 10 s, each followed by 5 s in vacuum. Single RuCl2(CO)3 units are in equilibrium with larger molecules, which are taken to land as such units with no barrier.", "method": {"slab": "The slab was cut from the crystal at rev-vdW-DF2's lattice (a = 2.711, c = 4.276 Å), and is 6.4 Å thick, with its lowest 50% of atoms held.", "dft": "Plane-wave PAW DFT in our DFT code. Each adsorbed fragment and each step was calculated alone on a slab about 11 to 14 Å wide. Learned potentials proposed poses and paths, and rev-vdW-DF2 gave the structures and the adsorbates' harmonic vibrations. r²SCAN+rVV10, optB88-vdW and RPBE are single points on those. optB88-vdW is close kin to rev-vdW-DF2, so their agreement shows little. RPBE has no dispersion, and can leave a molecule unbound on those structures, which acts as a false barrier to its landing, so its kinetics means little for bulky precursors.", "network": "The steps were listed by rule: the loss of each ligand, the scissions of small fragments, chosen transfers of H and of ligands, and the ways to volatile products. A step outside that list may be faster. A metal complex or silane that any of our cycles doses is taken only in the pose in which it lands, even where a step makes it on the face. Some have a form that is lower by 0.2 to about 2 eV, so such a step can be far too slow. No step here joins C* to C2*, which can matter. ", "rates": "Harmonic transition-state theory, on the adsorbates' own modes less a saddle's lowest, with those under 50 cm⁻¹ raised to that, and ideal gases with their full entropy. There's no tunnelling, and equivalent paths count once. Diffusion and a molecule's landing in its adsorbed state are assumed to have no barrier. An atom joins or leaves a solid, with no barrier, as a bare adatom. On a flat face a lone one usually lies well above the solid, so the last ligand may leave more easily at a real step or island. A metal atom can also do so with one of the face's O, as at a kink, and in a further run with one halogen. Either can give etching, which may or may not be real. Where DFT's layers of a compound film's own elements, or of Al or Zn, gather into islands, atoms also pass straight between those and the solids, which can speed etching as well as growth, though a step's values are a lone adatom's. Other atoms first have to leave theirs.", "simulation": "Our own mean-field rate equations, with 15 sites a nm² and nothing fitted to measurements, ran from the clean face for up to 100 cycles. Residues can go on building up for thousands, so even a growth that isn't marked as still changing may later fall, or stop. By-products never return, one with a metal, Si or B but no C or H leaves no faster than its vapour pressure in that functional allows (where it isn't also a reactant, and the calculated solids and 100 Pa of O2 can make it up; RPBE's is often many powers of ten above the others', and can give false etching), and the face keeps its structure. In a cycle, residues stay on top and block the face, and a solid that their chemical potentials favour is only noted. The precursor was also run by itself, on the steps that all its cycles on this face share, and once more with its metal's carbides, nitrides, oxides and phosphides free to grow and one atomic layer of the film within reach. Any carbon of its own can also become graphite, with no barrier, in a third such run, and in no other. In those three its own O, and its N except on a nitride, are crowded as its other fragments are. No other solid has a surface of its own, so the model can miss the growth of an oxide that ends a real window. The cycles ended sooner only where they repeated exactly, or were very slow to integrate. Any others are marked as still changing if their deposit varied by over 5% plus 0.005 atoms a nm² in the last 30, unless they swing. A swing's mean can depend on the time steps. Bare foreign adatoms that are under 1e-20 a site name no solid, unless the face also holds islands of them, or bare carbon chains. A gas whose solids weren't calculated is assumed to have another halide's vapour pressure: RuCl3 takes RuI3's. In rev-vdW-DF2 at 300 °C, 37 pairs of one metal's like chlorides, bromides and iodides, of which at least one was under 100 Pa, differed by a mean 0.8 powers of ten (6% of the free energy of vaporisation), and Mo's and Rh's fluorides by up to 4.", "crowding": "A fragment's binding weakens as in DFT's layers of it, or of one with the same two or more atoms other than H, and steeply beyond the densest, which a small cell can make too sharp for a large ligand. Any other, and NH3, is raised by the layer's spreading pressure times its van der Waals footprint, and if it's volatile by at most its binding. Any attraction in DFT's layers is left out, unless single atoms gather into islands. A gas with a calculated vapour pressure counts as volatile above 1e-4 Pa, a sharp switch that can itself start or stop the growth. Only this cycle's own layers lend their curves, so another cycle on this face may crowd the same fragment differently. A molecule that may lie on top of the layer takes almost no room, so one that evaporates slowly can pile up past a layer. A metal complex's saddle is raised as its reactants are, and any other by the mean of its two sides. There are no hydrogen bonds between unlike species, so NH3 and H2O are hindered too much. In 5678 of our rev-vdW-DF2 calculations of a fragment or a saddle in a layer of another, made after this rule was chosen, the mean rise was 0.52 eV, and 0.80 eV by this rule, whose mean error was 0.50 eV (77% of the rises' mean size). 40% of those layers were of O, CO, Cl or F, and 75% on pure metals. A full layer can jam, since a step's products need their whole size in it, which can give a false lack of growth. Growth can be very sensitive to those sizes: making one residue 7% smaller cut one cycle's a hundredfold, and giving fragments that differ only in H their own sizes, in place of one, moved some onsets by over 200 K, in several functionals alike. The model also assumes that H crowds only H, that bare metal atoms crowd only each other, that a co-reactant's own O, N, halogen, Si, B, Al or Zn species crowd only each other (but for O beside a halide or oxide precursor), and that all the rest crowd each other. In DFT's layers those groups do crowd each other. The assumption stands in for a real layer's defects and for reactions on top of it, so the groups' amounts can add up to more than a real face holds. One further run has a single group."}, "checks_against_measurements": ["This model missed our pass mark against published processes (70% of each outcome right, and temperatures within 50 K, better than guessing their median and 75% in order). So did an earlier version, whose cases guided its changes. It ran at its own doses, on flat faces, and is fitted to no case, but wasn't built blind to any. Growth counted, self-limited or not, at any temperature that the paper tried, unless one foreign solid stayed favoured. The figures are rev-vdW-DF2's. Its new cases are too few for a pass. Of 6 processes that grew the metal, it grew it in 3, but all of those are just old cases with one more dose. In 6 that grew an oxide or a nitride, it grew no metal, but nothing else either. For 7 precursors, its temperatures of decomposition were a mean 219 K from the published ones (42% of the absolute temperature; +162 K with its sign), or 120 K (23%; +40 K) if their carbon can become graphite, against 85 K for guessing their median. Many of the published ones are only upper bounds, and one is disputed. On the old cases, which are no test of the changes, it grew the metal in 19 of the 24 that did (RPBE in 4, and rev-vdW-DF2 in 2 if every adsorbate crowds every other), and wrongly in 3 of the 11 that didn't. It was off by 78 K (16%; +58 K) in 18 lowest reported temperatures of growth, against 47 K for guessing, and by 267 K (50%; +255 K) in 8 of decomposition, or 126 K (24%; +37 K) with graphite, against 86 K. Temperatures outside 50 to 650 °C count as those ends, and without graphite 9 of the 15 precursors didn't decompose below 650 °C. Most of the processes that grew the metal burn the ligands of Ru, Rh or Ir, and none confirms the model's growth from a chloride, or of a silicide or an aluminide.", "Against the tabulated enthalpies of 26 whole reactions of 12 precursors (halides, carbonyls and RuO₄), for each molecule of precursor, the mean absolute error was 1.57 eV (47% of the mean size) in rev-vdW-DF2, 1.59 (47%) in r²SCAN+rVV10, 1.94 (57%) in optB88-vdW and 1.76 (52%) in RPBE. Every one was too far uphill in every method, so the methods' spread doesn't show this error. VASP repeated three of them in all but RPBE, and was a further 0.05 to 0.36 eV uphill (2% to 13% of the error). In rev-vdW-DF2, 93 differences between them of over 0.3 eV (5.1 on average) were 15% off, and 95% had the right sign. So rev-vdW-DF2 missed our pass mark (0.5 eV and 15%). For 3 that burn two precursors' ligands, the mean absolute error was 5.53 eV (8.9% of the mean size) in rev-vdW-DF2, 4.46 (7.1%) in r²SCAN+rVV10, 5.67 (9.1%) in optB88-vdW and 4.88 (7.8%) in RPBE. So rev-vdW-DF2 missed our pass mark (the same).", "Against 15 barriers of small molecules on Ru, Rh, Ir and NiAl, derived from measurements (three are those of functionals that match molecular beams, one of them RPBE), the mean absolute error was 0.41 eV (46% of the mean size) in rev-vdW-DF2, 0.50 (55%) in r²SCAN+rVV10, 0.35 (39%) in optB88-vdW and 0.16 (18%) in RPBE. On average rev-vdW-DF2 put the 7 from the gas 0.56 eV (77%) too low, the 5 splittings on the surface 0.29 eV (31%) too low and the 3 recombinations 0.28 eV (22%) too high. In rev-vdW-DF2, 29 differences between them of over 0.2 eV (0.87 on average) were 58% off, and 86% had the right sign. So rev-vdW-DF2 missed our pass mark (0.2 eV and 25%, with differences under 50% off and 85% right in sign). RPBE met it. Trends between faces are barely tested. No measured case had a halogen, a precursor or a large ligand, or was on Mo or a silicide.", "Against 9 binding energies of H, O and small molecules on Ru, Rh and Ir, derived from measurements, the mean absolute error was 0.33 eV (29% of the mean size) in rev-vdW-DF2, 0.49 (43%) in r²SCAN+rVV10, 0.33 (29%) in optB88-vdW and 0.29 (25%) in RPBE. In rev-vdW-DF2, all of them were too strong. RPBE's error is mostly that of NH₃ and two alkanes, which it binds too weakly or not at all. In rev-vdW-DF2, 7 differences between them of over 0.2 eV (0.61 on average) were 25% off, and 100% had the right sign. So rev-vdW-DF2 missed our pass mark (0.2 eV and 25%, with differences under 50% off and 85% right in sign). Trends between faces are barely tested. No measured case had a halogen, a precursor or a large ligand, or was on Mo or a compound."], "this_network": {"fragments": 57, "steps": {"with a saddle": 96, "with no saddle on their lowest proposed path": 5, "with an estimated top": 6, "dropped, since a fragment of theirs falls apart by itself": 1}, "layers": 11}, "how_steps_are_given": "Each functional's list is the reaction energy and the barrier (electronic, in eV), and log10 of the rate constant per second at 200, 300 and 400 °C. All are for the bare face, and count from reactants that lie apart, so crowding changes them. A rate is the constant times each reactant's coverage, and a landing's is for one site at its dose's pressure. The bonds and the prefactor are rev-vdW-DF2's, and the prefactor goes with the electronic barrier at 300 °C. The lists of fastest steps rank only scissions, chosen transfers and desorption, and not additions or most other reverse steps, which may be faster.", "cycle": {"simulation": "rev-vdW-DF2's at 400 °C", "outcome": "no growth of Ru, with solid RuO2 favoured", "route": "A closed route for one unit of film, which doesn't run at any useful rate. It's pieced together from the commonest steps in any of that simulation's cycles, with a preference for taking up a co-reactant and for ordinary by-products. On balance this route takes up no O2.", "net": {"reaction": "RuCl2(CO)3(g) + CH3OH(g) → Ru(s) + HCHO(g) + 3 CO(g) + 2 HCl(g)", "electronic energy, and free energy at 200, 300 and 400 °C with each gas at 1 bar, in eV": {"rev-vdW-DF2": [3.39, 0.37, -0.16, -0.69], "r²SCAN+rVV10": [3.76, 0.75, 0.21, -0.32], "optB88-vdW": [3.4, 0.38, -0.15, -0.69], "RPBE": [3.14, 0.12, -0.41, -0.95]}, "agreement": "The functionals disagree on the sign at 300 °C, where they differ by up to 0.62 eV, or 267% of its mean size.", "by_other_methods": {"about": "Enthalpy at 298 K, partly from measurement. The gases and the solid's free atoms are in each method, in Gaussians, with rev-vdW-DF2's vibrations. The atoms condense by their elements' measured enthalpies of sublimation (CRC Handbook, 2000), and a compound forms from its elements in rev-vdW-DF2. It has no spin–orbit coupling, whose lowering of a heavy atom would put deposition further downhill. No rate or simulation uses it. Against the tabulated enthalpies of 12 reductions of gaseous halides and oxides by H₂, the mean absolute error was 0.46 eV (20% of the mean size) in ωB97M-V, 0.55 (23%) in ωB97M(2) and 0.35 (15%) in CCSD(T). So ωB97M-V missed our pass mark (0.5 eV and 15%). On the 26 reactions by which the slabs' methods were checked, the mean absolute error was 0.72 eV (21% of the mean size) in ωB97M-V, 0.85 (25%) in ωB97M(2) and 0.32 (9.4%) in CCSD(T). On the 3 that burn ligands, the mean absolute error was 1.68 eV (2.7% of the mean size) in ωB97M-V, 1.68 (2.7%) in ωB97M(2) and 0.32 (2.1%) in CCSD(T) (on the 1 that gave a value). No scored case had Rh or Ir.", "enthalpy_at_25_°C_eV": {"CCSD(T)": 1.88, "ωB97M-V": 1.59, "ωB97M(2)": 2.28}}}, "doses": [{"dose": "[RuCl2(CO)3]2", "sum": "RuCl2(CO)3(g) + 2 H* → Ru(s) + 3 CO(g) + 2 HCl(g)", "steps": [{"step": "RuCl2(CO)3(g) → RuCl2(CO)3*", "rev-vdW-DF2": [-4.84, 0.0, 1.3, 2.9, 3.6], "r²SCAN+rVV10": [-5.38, 0.0, 0.2, 2.0, 3.1], "optB88-vdW": [-4.75, 0.0, 0.9, 2.5, 3.5], "RPBE": [-2.7, 0.0, 3.7, 3.7, 3.6]}, {"step": "RuCl2(CO)3* → RuCl2(CO)2* + CO*", "note": "In DFT further bonds parted beyond its top.", "rev-vdW-DF2": [-0.64, 0.2, 10.5, 10.9, 11.1], "r²SCAN+rVV10": [-0.75, 0.15, 11.0, 11.3, 11.5], "optB88-vdW": [-0.64, 0.2, 10.5, 10.9, 11.1], "RPBE": [-0.65, 0.19, 10.6, 11.0, 11.2], "bonds_at_the_saddle": "Ru–C 3.13 Å", "log10_prefactor": 12.7}, {"step": "RuCl2(CO)2* → RuCl2(CO)* + CO*", "rev-vdW-DF2": [0.32, 0.51, 8.2, 9.2, 9.8], "r²SCAN+rVV10": [0.33, 0.54, 7.9, 8.9, 9.6], "optB88-vdW": [0.36, 0.52, 8.2, 9.1, 9.8], "RPBE": [0.26, 0.52, 8.1, 9.1, 9.7], "bonds_at_the_saddle": "Ru–C 3.18 Å", "log10_prefactor": 13.7}, {"step": "RuCl2(CO)* → RuCl2* + CO*", "rev-vdW-DF2": [-0.4, 0.15, 11.1, 11.4, 11.7], "r²SCAN+rVV10": [-0.45, 0.12, 11.4, 11.7, 11.9], "optB88-vdW": [-0.48, 0.1, 11.7, 11.9, 12.1], "RPBE": [-0.68, 0.0, 12.7, 12.7, 12.8], "bonds_at_the_saddle": "Ru–C 2.41 Å", "log10_prefactor": 12.7}, {"step": "RuCl2* → RuCl* + Cl*", "rev-vdW-DF2": [-0.32, 0.3, 9.5, 10.0, 10.4], "r²SCAN+rVV10": [-0.29, 0.32, 9.3, 9.9, 10.3], "optB88-vdW": [-0.29, 0.33, 9.2, 9.8, 10.2], "RPBE": [-0.48, 0.38, 8.6, 9.3, 9.8], "bonds_at_the_saddle": "Ru–Cl 3.02 Å", "log10_prefactor": 12.7}, {"step": "RuCl* → Ru* + Cl*", "rev-vdW-DF2": [-0.14, 0.43, 7.8, 8.6, 9.1], "r²SCAN+rVV10": [-0.18, 0.39, 8.2, 8.9, 9.4], "optB88-vdW": [-0.07, 0.47, 7.3, 8.2, 8.8], "RPBE": [0.21, 0.77, 4.1, 5.5, 6.5], "bonds_at_the_saddle": "Ru–Cl 2.69 Å", "log10_prefactor": 12.3}, {"step": "CO* → CO(g)", "times": "3", "rev-vdW-DF2": [2.03, 2.03, -5.3, -1.7, 0.8], "r²SCAN+rVV10": [2.22, 2.22, -7.3, -3.4, -0.6], "optB88-vdW": [1.99, 1.99, -4.8, -1.3, 1.1], "RPBE": [1.65, 1.65, -1.2, 1.7, 3.7], "log10_prefactor": 16.2}, {"step": "Ru* → Ru(s)", "reaction_energy_eV": {"rev-vdW-DF2": -1.34, "r²SCAN+rVV10": -1.37, "optB88-vdW": -1.26, "RPBE": -1.24}}, {"step": "HCl* → HCl(g)", "times": "2", "rev-vdW-DF2": [0.36, 0.36, 10.6, 11.1, 11.4], "r²SCAN+rVV10": [0.47, 0.47, 9.4, 10.1, 10.6], "optB88-vdW": [0.37, 0.37, 10.5, 11.1, 11.4], "RPBE": [-0.12, 0.0, 13.0, 13.1, 13.1], "log10_prefactor": 14.3}, {"step": "Cl* + OH* → HCl* + O*", "times": "2", "rev-vdW-DF2": [1.27, 1.27, 1.4, 3.4, 4.8], "r²SCAN+rVV10": [1.38, 1.38, 0.3, 2.5, 4.0], "optB88-vdW": [1.22, 1.22, 1.9, 3.8, 5.1], "RPBE": [1.12, 1.12, 2.5, 4.3, 5.5], "bonds_at_the_saddle": "Cl–H 1.41 Å, H–O 1.52 Å", "log10_prefactor": 14.6}, {"step": "H* + O* → OH*", "times": "2", "rev-vdW-DF2": [0.73, 1.64, -3.7, -0.7, 1.5], "r²SCAN+rVV10": [0.81, 1.77, -5.1, -1.8, 0.5], "optB88-vdW": [0.7, 1.64, -3.7, -0.7, 1.5], "RPBE": [0.67, 1.62, -3.5, -0.5, 1.6], "bonds_at_the_saddle": "O–H 1.33 Å", "log10_prefactor": 13.8}]}, {"dose": "CH3OH", "sum": "CH3OH(g) → HCHO(g) + 2 H*", "steps": [{"step": "CH3OH(g) → CH3OH*", "rev-vdW-DF2": [-0.76, 0.0, 5.2, 5.1, 5.1], "r²SCAN+rVV10": [-0.92, 0.0, 5.2, 5.1, 5.1], "optB88-vdW": [-0.78, 0.0, 5.2, 5.1, 5.1], "RPBE": [-0.12, 0.0, 2.7, 2.7, 2.8]}, {"step": "CH3OH* → CH3O* + H*", "rev-vdW-DF2": [-0.69, 0.74, 7.1, 8.1, 8.8], "r²SCAN+rVV10": [-0.77, 0.8, 6.4, 7.5, 8.3], "optB88-vdW": [-0.65, 0.78, 6.6, 7.7, 8.5], "RPBE": [-0.46, 0.84, 6.0, 7.2, 8.0], "bonds_at_the_saddle": "O–H 1.43 Å", "log10_prefactor": 14.6}, {"step": "CH3O* → HCHO* + H*", "rev-vdW-DF2": [-0.02, 0.71, 6.7, 7.7, 8.5], "r²SCAN+rVV10": [-0.05, 0.71, 6.7, 7.7, 8.5], "optB88-vdW": [0.07, 0.79, 5.8, 7.0, 7.9], "RPBE": [0.13, 0.81, 5.6, 6.9, 7.7], "bonds_at_the_saddle": "C–H 1.49 Å", "log10_prefactor": 13.9}, {"step": "HCHO* → HCHO(g)", "rev-vdW-DF2": [1.39, 1.39, 3.1, 5.5, 7.2], "r²SCAN+rVV10": [1.61, 1.61, 0.8, 3.6, 5.6], "optB88-vdW": [1.36, 1.36, 3.5, 5.8, 7.4], "RPBE": [0.59, 0.59, 11.7, 12.6, 13.1], "log10_prefactor": 17.8}]}]}, "competing_reactions": {"fastest_steps_of_each_reactant_and_ligand": {"RuCl2(CO)3*": [{"step": "RuCl2(CO)3* → RuCl(CO)3* + Cl*", "note": "In DFT further bonds parted beyond its top.", "rev-vdW-DF2": [-0.9, 0.03, 12.0, 12.1, 12.1], "r²SCAN+rVV10": [-1.03, 0.02, 12.1, 12.1, 12.1], "optB88-vdW": [-0.8, 0.03, 12.0, 12.0, 12.1], "RPBE": [-0.64, 0.01, 12.2, 12.2, 12.2], "bonds_at_the_saddle": "Ru–Cl 3.18 Å", "log10_prefactor": 12.3}, {"step": "RuCl2(CO)3* → RuCl2(CO)2* + CO*", "values": "as above"}, {"step": "RuCl2(CO)3* + H* → RuCl(CO)3* + HCl*", "note": "Its top isn't a converged saddle, but is held where a learned potential's was.", "rev-vdW-DF2": [1.11, -5.7, -2.4, -0.1], "r²SCAN+rVV10": [1.15, 1.88, -7.4, -3.8, -1.3], "optB88-vdW": [1.13, 1.66, -5.0, -1.8, 0.4], "RPBE": [1.14, 1.49, -3.2, -0.3, 1.7], "log10_prefactor": 12.8}, {"step": "RuCl2(CO)3* → RuCl2(CO)3(g)", "rev-vdW-DF2": [4.84, 4.84, -33.4, -24.5, -18.3], "r²SCAN+rVV10": [5.38, 5.38, -39.2, -29.3, -22.4], "optB88-vdW": [4.75, 4.75, -32.5, -23.7, -17.6], "RPBE": [2.7, 2.7, -10.6, -5.7, -2.3], "log10_prefactor": 18.0}], "O2*": [{"step": "O2* → 2 O*", "note": "Its lowest proposed path had no saddle. Any further barrier is the height of a pose on that path over the lowest one.", "rev-vdW-DF2": [-5.12, 0.0, 13.0, 13.1, 13.1], "r²SCAN+rVV10": [-5.59, 0.0, 13.0, 13.1, 13.1], "optB88-vdW": [-5.11, 0.0, 13.0, 13.1, 13.1], "RPBE": [-4.73, 0.0, 13.0, 13.1, 13.1], "log10_prefactor": 13.1}, {"step": "O2* → O2(g)", "rev-vdW-DF2": [1.0, 1.0, 5.8, 7.5, 8.7], "r²SCAN+rVV10": [0.82, 0.82, 7.7, 9.1, 10.1], "optB88-vdW": [1.02, 1.02, 5.5, 7.3, 8.5], "RPBE": [0.36, 0.36, 12.6, 13.1, 13.1], "log10_prefactor": 16.3}], "CH3OH*": [{"step": "CH3OH* → CH3OH(g)", "rev-vdW-DF2": [0.76, 0.76, 8.6, 9.8, 10.7], "r²SCAN+rVV10": [0.92, 0.92, 6.9, 8.5, 9.5], "optB88-vdW": [0.78, 0.78, 8.4, 9.6, 10.5], "RPBE": [0.12, 0.12, 13.0, 13.1, 13.1], "log10_prefactor": 16.5}, {"step": "CH3OH* → CH3O* + H*", "values": "as above"}, {"step": "CH3OH* → CH2OH* + H*", "rev-vdW-DF2": [-0.25, 0.66, 6.6, 7.5, 8.2], "r²SCAN+rVV10": [-0.35, 0.64, 6.7, 7.6, 8.3], "optB88-vdW": [-0.1, 0.77, 5.3, 6.5, 7.3], "RPBE": [0.07, 0.88, 4.2, 5.5, 6.5], "bonds_at_the_saddle": "C–H 1.50 Å", "log10_prefactor": 13.3}], "CO*": [{"step": "CO* → CO(g)", "values": "as above"}, {"step": "CO* → C* + O*", "rev-vdW-DF2": [-0.25, 2.03, -8.7, -5.1, -2.5], "r²SCAN+rVV10": [-0.44, 2.07, -9.1, -5.4, -2.8], "optB88-vdW": [-0.18, 2.13, -9.8, -5.9, -3.2], "RPBE": [0.21, 2.42, -12.9, -8.5, -5.4], "bonds_at_the_saddle": "C–O 1.77 Å", "log10_prefactor": 12.8}]}, "the_precursor_alone": {"about": "One dose and purge of the precursor on the clean face at 400 °C, in rev-vdW-DF2's simulation.", "gases_given_off_less_taken_up_per_nm2": {"CO(g)": 67, "RuCl2(CO)3(g)": -22, "Cl2(g)": 18, "[RuCl2(CO)3]2(g)": -0.29, "RuCl3(g)": 0.028}, "left_on_each_nm2": {"Cl*": 7.8}, "doubt": "For its gases to leave at 400 °C, the model's crowding has to weaken their binding: Cl2's by at least 2.9 eV. On a real face they may stay, or react in another way.", "one_of_its_routes": "RuCl2(CO)3(g) → Ru(s) + Cl2(g) + 3 CO(g)", "steps": [{"step": "RuCl2(CO)3(g) → RuCl2(CO)3*", "values": "as above"}, {"step": "RuCl2(CO)3* → RuCl2(CO)2* + CO*", "values": "as above"}, {"step": "RuCl2(CO)2* → RuCl2(CO)* + CO*", "values": "as above"}, {"step": "RuCl2(CO)* → RuCl2* + CO*", "values": "as above"}, {"step": "RuCl2* → RuCl* + Cl*", "values": "as above"}, {"step": "RuCl* → Ru* + Cl*", "values": "as above"}, {"step": "CO* → CO(g)", "times": "3", "values": "as above"}, {"step": "2 Cl* → Cl2(g)", "note": "No minimum was found for Cl2*, whose pieces stand for it.", "rev-vdW-DF2": [5.22, 5.22, -38.9, -29.4, -22.7], "r²SCAN+rVV10": [5.78, 5.78, -44.9, -34.3, -26.9], "optB88-vdW": [5.14, 5.14, -38.1, -28.7, -22.1], "RPBE": [4.19, 4.19, -28.0, -20.4, -15.0], "log10_prefactor": 16.5}, {"step": "Ru* → Ru(s)", "values": "as above"}]}, "by_thermodynamics": {"about": "Each reactant's most favourable overall reaction by itself or with the film, whatever its rate, among the calculated solids and this network's gases, by rev-vdW-DF2's free energy at 300 °C.", "[RuCl2(CO)3]2": {"reaction": "[RuCl2(CO)3]2(g) → 2 Ru(s) + 3 C(s) + 3 CO2(g) + 2 Cl2(g)", "electronic energy, and free energy at 200, 300 and 400 °C with each gas at 1 bar, in eV": {"rev-vdW-DF2": [2.17, -0.09, -0.54, -0.97], "r²SCAN+rVV10": [2.83, 0.57, 0.13, -0.3], "optB88-vdW": [2.59, 0.33, -0.11, -0.54], "RPBE": [2.49, 0.23, -0.21, -0.65]}, "agreement": "The functionals disagree on the sign at 300 °C, where they differ by up to 0.67 eV, or 271% of its mean size."}, "O2": {"reaction": "Ru(s) + O2(g) → RuO2(s)", "electronic energy, and free energy at 200, 300 and 400 °C with each gas at 1 bar, in eV": {"rev-vdW-DF2": [-3.52, -2.56, -2.37, -2.18], "r²SCAN+rVV10": [-3.73, -2.77, -2.58, -2.4], "optB88-vdW": [-3.79, -2.83, -2.64, -2.45], "RPBE": [-2.5, -1.54, -1.35, -1.16]}, "agreement": "The functionals agree on the sign at 300 °C, where they differ by up to 1.29 eV, or 58% of its mean size."}, "CH3OH": {"reaction": "CH3OH(g) → 1/4 CO2(g) + 3/4 CH4(g) + 1/2 H2O(g)", "electronic energy, and free energy at 200, 300 and 400 °C with each gas at 1 bar, in eV": {"rev-vdW-DF2": [-0.68, -0.99, -1.04, -1.09], "r²SCAN+rVV10": [-0.7, -1.01, -1.06, -1.11], "optB88-vdW": [-0.68, -0.99, -1.04, -1.1], "RPBE": [-0.78, -1.09, -1.15, -1.2]}, "agreement": "The functionals agree on the sign at 300 °C, where they differ by up to 0.11 eV, or 10% of its mean size."}}, "decomposition_in_the_gas": {"method": "Single points in Gaussian bases in our DFT code, on PBE0-D3(BJ) structures, for the single steps that a search with the learned potential OrbMol-v2 found likeliest. Saddles have transition-state theory's rates, and bonds that break without one a ceiling, from rejoining at every collision. The rates are for 10 Pa of the vapour in 100 Pa of N2, and are forward ones alone, so less is lost where the products rejoin. Surfaces, chains and routes of several steps aren't counted, and can be far faster. Against 5 measured rates of silanes' and aluminium alkyls' eliminations at high pressure, the rates were off by a mean factor of 18.1 in ωB97M-V, 19.8 in PBE0-D3(BJ) and 86.0 in r²SCAN-D4. As free-energy barriers, in ωB97M-V, 8 differences between them of over 0.2 eV (0.68 on average) were 29% off, and 100% had the right sign. So ωB97M-V missed our pass mark (tenfold, with differences under 50% off and 85% right in sign). No transition metal's rate was checked, nor the slowing at low pressure. These rates aren't in the simulation.", "[RuCl2(CO)3]2": {"fastest_at_400_°C": "Ru2Cl4(CO)6 → Ru2Cl4(CO)5 + CO", "doubts": ["Some of these results are doubtful; see the notes after them."], "log10 of a ceiling on the calculated channels' forward rate per second at 200, 300 and 400 °C": {"ωB97M-V": [6.9, 6.8, 6.8], "PBE0-D3(BJ)": [6.9, 6.8, 6.4], "r²SCAN-D4": [6.8, 6.8, 6.2], "ωB97M(2)": [6.9, 6.8, 6.8], "CCSD(T)": [6.9, 6.8, 6.8]}, "note": "The rate also counts the bridged molecule's own channels, which fade as it splits, so it can fall with temperature.", "notes_on_the_results": {"doubts": ["The splitting of Ru2Cl4(CO)6 isn't counted as decomposition. In ωB97M-V, under 0.1% of the formula units in 10 Pa are single RuCl2(CO)3 at 100 °C, and 6.03% at 400 °C. The total lacks their reactions with each other, and the oligomers' own channels, but for a neutral ligand's loss."]}}, "O2": {"fastest_at_400_°C": "O2 → 2 O", "log10 of a ceiling on the calculated channels' forward rate per second at 200, 300 and 400 °C": {"ωB97M-V": [-48.3, -38.7, -32.0], "PBE0-D3(BJ)": [-49.1, -39.4, -32.5], "r²SCAN-D4": [-51.4, -41.2, -34.1], "ωB97M(2)": [-47.9, -38.4, -31.7], "CCSD(T)": [-45.8, -36.6, -30.2]}}, "CH3OH": {"fastest_at_400_°C": "CH3OH → CH3 + OH", "log10 of a ceiling on the calculated channels' forward rate per second at 200, 300 and 400 °C": {"ωB97M-V": [-27.2, -20.1, -15.0], "PBE0-D3(BJ)": [-26.3, -19.3, -14.4], "r²SCAN-D4": [-24.5, -17.9, -13.2], "ωB97M(2)": [-27.5, -20.3, -15.2], "CCSD(T)": [-26.8, -19.7, -14.8]}}}}, "simulated_growth": {"about": "Simulated every 25 °C. Growth is the metal's atoms a nm² in the last cycle, and counts from 0.15. It's unlimited, as in chemical vapour deposition, if it's over 30 or if a dose of the precursor by itself still deposits over a quarter as much after 200 to 1,900 s of it, on the shared steps, which lack any traps or routes that this cycle's add. That deposit may then still be changing, by tenfold or more. What one reactant deposits otherwise is named at about that share, and etching is a net loss of the metal. Such rates assume an endless supply of gas. Self-limited growth needn't be saturated, since the cycle may clear the residues that stop a reactant by itself. A window is where growth is self-limited, the metal's share of the deposit is within 9 at.% of the film's, the precursor doesn't go on depositing with its residues, and no foreign solid is named. One is named only if it's favoured at the end of every dose (in unlimited growth, of the precursor's), among the elements and the incomplete set of compounds, nearly all binary, that were calculated. The face also has to hold over one atom a nm² of each of its foreign elements, even if only in whole ligands, so a solid may be favoured within a window too. Of several, the one that gains most for each of its atoms is named, though another may be more stable. All four functionals put every checked deposition from a halide, a carbonyl or RuO4 too far uphill, by about half of its enthalpy's mean size, so a lack of growth, or etching, may be false even where they agree.", "doubt": "The precursor's carbon has no sink in the model's main runs, so any that stays shuts the face, and limits the growth by assumption. A lack of deposition by the precursor alone, or a window's upper end, is therefore no sign that it's stable. In the other limit, if its carbon can also become graphite with no barrier, which may be too easy, the precursor alone first goes on depositing at 300 °C in rev-vdW-DF2. Only bare C atoms and chains become graphite, so any other fragments can jam the face, and delay that by over 100 K. RuCl3 (which is assumed to be as volatile as RuI3) or RuO2 leaves as fast as its vapour pressure in the model allows at 425 to 475 °C in rev-vdW-DF2; 375 to 550 °C in r²SCAN+rVV10; 425 to 525 °C in optB88-vdW; 500 °C in RPBE. That rate is an upper bound, and the pressure can be several powers of ten off, so any etching, onset or end of growth there is unsure. Up to 400 °C the film is etched as RuO4 in only some functionals (350 to 400 °C in RPBE), so that may be their error.", "rev-vdW-DF2": {"outcomes": {"50 to 500 °C": "no growth of Ru, with solid RuO2 favoured", "525 to 650 °C": "unlimited growth"}, "°C": [100, 150, 200, 250, 300, 350, 400], "Ru in a cycle": [0, 0, 0, 0, 0, 0, 0], "Ru from the precursor alone, with no sink for its carbon": [0, 0, 0, 0.019, 0.3, 2.7, 18], "Ru from the precursor alone, if its residues can form solids, and its carbon graphite, with no barrier": [0, 0, 0, 0.019, 0.3, 2.7, 18], "C left in broken ligands by its first dose": [0, 0, 0, 0, 0, 0, 0], "at_400_°C_where_the_cycles_give_no_growth": {"left_on_each_nm2": {"O*": 16}}}, "r²SCAN+rVV10": {"outcomes": {"50 to 600 °C": "no growth of Ru, with solid RuO2 favoured", "625 to 650 °C": "unlimited growth, with solid RuO2 favoured"}, "°C": [100, 150, 200, 250, 300, 350, 400], "Ru in a cycle": [0, 0, 0, 0, 0, 0, 0], "Ru from the precursor alone, with no sink for its carbon": [0, 0, 0, 0, 0.011, 0.17, 1.4], "Ru from the precursor alone, if its residues can form solids, and its carbon graphite, with no barrier": [0, 0, 0, 0, 0.011, 0.17, 1.4], "C left in broken ligands by its first dose": [0, 0, 0, 0, 0, 0, 0], "at_400_°C_where_the_cycles_give_no_growth": {"left_on_each_nm2": {"O*": 16}}}, "optB88-vdW": {"outcomes": {"50 to 475 °C": "no growth of Ru, with solid RuO2 favoured", "500 to 525 °C": "unlimited growth, with solid RuO2 favoured", "550 to 650 °C": "unlimited growth"}, "°C": [100, 150, 200, 250, 300, 350, 400], "Ru in a cycle": [0, 0, 0, 0, 0, 0, 0], "Ru from the precursor alone, with no sink for its carbon": [0, 0, 0, 0.0072, 0.14, 1.5, 12], "Ru from the precursor alone, if its residues can form solids, and its carbon graphite, with no barrier": [0, 0, 0, 0.0072, 0.14, 1.5, 12], "C left in broken ligands by its first dose": [0, 0, 0, 0, 0, 0, 0], "at_400_°C_where_the_cycles_give_no_growth": {"left_on_each_nm2": {"O*": 16}}}, "RPBE": {"outcomes": {"50 to 300 °C": "no growth of Ru, with solid RuO2 favoured", "325 to 650 °C": "etching"}, "°C": [100, 150, 200, 250, 300, 350, 400], "Ru in a cycle": [0, 0, 0, 0, -0.0096, -1.0, -0.96], "Ru from the precursor alone, with no sink for its carbon": [0, 0, 0, 0, 0.038, 0.3, 1.9], "Ru from the precursor alone, if its residues can form solids, and its carbon graphite, with no barrier": [0, 0, 0, 0, 0.038, 0.3, 1.9], "C left in broken ligands by its first dose": [0, 0, 0, 0, 0, 0, 0], "at_300_°C_where_the_cycles_give_no_growth": {"left_on_each_nm2": {"O*": 14}}}, "rev-vdW-DF2, if every adsorbate crowds every other": {"50 to 500 °C": "no growth of Ru, with solid RuO2 favoured", "525 to 650 °C": "unlimited growth"}, "rev-vdW-DF2, if a metal atom can join or leave the film with one halogen, as at a kink": {"50 to 500 °C": "no growth of Ru, with solid RuO2 favoured", "525 to 650 °C": "unlimited growth"}}, "one_simulated_cycle": {"about": "Cycle 3 of rev-vdW-DF2's simulation at 400 °C, on each nm². Only the largest amounts are given.", "doses": [{"dose": "[RuCl2(CO)3]2", "gases_given_off_less_taken_up": {"O2(g)": 0.019}, "left_after_its_purge": {"O*": 16}}, {"dose": "O2", "gases_given_off_less_taken_up": {"O2(g)": -0.079}, "left_after_its_purge": {"O*": 16}}, {"dose": "CH3OH", "gases_given_off_less_taken_up": {"O2(g)": 0.059}, "left_after_its_purge": {"O*": 16}}]}, "simulated_window_up_to_400_°C": {"rev-vdW-DF2": "none", "r²SCAN+rVV10": "none", "optB88-vdW": "none", "RPBE": "none", "agreement": "No functional has one.", "rev-vdW-DF2, if every adsorbate crowds every other": "none", "rev-vdW-DF2, if a metal atom can join or leave the film with one halogen, as at a kink": "none"}}